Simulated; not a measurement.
{"formula": "MgIr2Al", "space_group": "Fm-3m", "property": "relaxed structure and formation energy", "method": {"name": "r²SCAN", "program": "our DFT code", "known_error": "On alloys and other crystals with few anions or none in our tests, it missed measured formation enthalpies by 0.05 eV per atom and volumes by 1.5% on average. Its competing phases and elements may have used any of our builds. Put on one zero, their energies agreed within 0.13 meV per atom in nine of ten, but about one magnetic run in fifty ended in another state."}, "notes": ["A learned potential took the relaxation's first steps, and DFT finished it. No distortion of lower symmetry was looked for, except any that an order of spins or orbitals brings, so the crystal may be unstable against one.", "The values with spin–orbit coupling rest on a further run, with no atom moved. All the others leave it out. In our tests on six compounds, our DFT code and VASP differed by 0.01 eV per atom on average in the coupling's effect on the formation energy.", "The hull is built from a list of measured and predicted phases of these elements, in the same method. Most of those were relaxed by a learned potential and then loosely by DFT, which in a few left the potential's cell as it was.", "In our tests the cohesive energies of 22 transition metals missed by 0.4 eV per atom on average, and a compound carries its elements' errors in proportion.", "The states at the Fermi level are averaged over about 0.1 eV.", "The formation energy is relative to hcp Mg, fcc Ir and fcc Al.", "The relaxed crystal is itself among the listed phases, one from the Materials Project."], "caution": "Some of these results are doubtful; see the notes after them.", "structure": {"cell": {"a": 6.058}, "sites": [["Mg", "4a", 0, 0, 0], ["Ir", "8c", 0.25, 0.25, 0.25], ["Al", "4b", 0.5, 0.5, 0.5]], "relaxed_in": "r²SCAN", "before_relaxation": {"source": "a calculated one from the Open Quantum Materials Database", "space_group": "Fm-3m", "cell": {"a": 6.114}, "sites": [["Mg", "4a", 0, 0, 0], ["Ir", "8c", 0.25, 0.25, 0.25], ["Al", "4b", 0.5, 0.5, 0.5]]}}, "values": {"formation_energy_eV_per_atom": -0.764, "energy_above_hull_meV_per_atom": 6, "cohesive_energy_eV_per_atom": 5.65, "band_gap_eV": 0.0, "states_at_fermi_level_per_eV_per_atom": 0.23, "unenhanced_sommerfeld_coefficient_mJ_per_K2_per_mol_of_atoms": 0.55, "density_g_per_cm3": 13.02, "volume_Å3_per_atom": 13.89, "magnetic_order": "none", "formation_energy_with_spin_orbit_eV_per_atom": -0.735, "band_gap_with_spin_orbit_eV": 0.0, "states_at_fermi_level_with_spin_orbit_per_eV_per_atom": 0.28, "dimensions_of_bonding": 3, "is_polar": false, "nearest_neighbours_Å": {"Ir–Al": 2.62, "Mg–Ir": 2.62}, "neighbours": {"Mg": "8 Ir at 2.62 Å and 6 Al at 3.03 Å", "Ir": "4 Al at 2.62 Å, 4 Mg at 2.62 Å and 6 Ir at 3.03 Å", "Al": "8 Ir at 2.62 Å and 6 Mg at 3.03 Å"}, "lowest_mixture_of_other_formulas": [{"formula": "MgIr3Al2", "space_group": "Cmmm", "share_of_atoms": 0.75, "formation_energy_eV_per_atom": -0.892, "structure_is_by_analogy": true}, {"formula": "MgIr", "space_group": "Cmce", "share_of_atoms": 0.25, "formation_energy_eV_per_atom": -0.401, "structure_is_from": "the Materials Project"}], "energy_above_that_mixture_meV_per_atom": 6}, "notes_on_the_results": {"notes": ["Another structure of this formula, one from OQMD in space group P4/mmm, lies 4 meV per atom below the crystal, which counts as a tie, and has nearly the same volume.", "No lower state came from starting with parallel spins."]}, "run_times": {"relaxation_and_ground_state": ["The learned potential PET-MAD, first guess at the structure, which DFT may not use (4 atoms): 11 s on 4 vCPUs (Intel Xeon).", "Our DFT code, r²SCAN single point, 4 runs (4 atoms): from 3 s (8×8×8 k-mesh, light settings) to 4 s (8×8×8 k-mesh, spin-polarised, light settings) on 4 vCPUs (AMD EPYC), summing to 15 s.", "Our DFT code, r²SCAN relaxation, 2 runs (4 atoms, 4 steps): 5 s (9×9×9 k-mesh) and 9 s (16×16×16 k-mesh) on 4 vCPUs (AMD EPYC).", "Our DFT code, r²SCAN single point with band energies (4 atoms, 9×9×9 k-mesh, bands at 132 k-points): 5 s on 4 vCPUs (AMD EPYC).", "Our DFT code, r²SCAN single point with density of states (4 atoms, 14×14×14 k-mesh): 6 s on 4 vCPUs (AMD EPYC).", "Our DFT code, r²SCAN+SOC single point with density of states (4 atoms, 14×14×14 k-mesh): 9 s on 16 vCPUs (AMD EPYC).", "Together these used 5.8 vCPU-minutes."]}}